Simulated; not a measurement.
{"formula": "Ba3Tm2O5F2", "space_group": "I4/mmm", "property": "effective masses", "method": {"name": "r²SCAN without spin–orbit coupling or phonons, as the bare bands' conductivity masses, averaged over each edge's carriers at 300 K", "program": "Our DFT code and BoltzTraP2 26.3.1", "known_error": "We have no test with 4f electrons in the core, and in our tests against HSE06 with spin–orbit coupling, r²SCAN's mean masses were 8% off for the electrons of 12 semiconductors and 13% off for the holes of nine, which were mostly too light."}, "notes": ["A carrier's mass is the harmonic mean over directions.", "The distance to the next band is the least at one k-point, among the states within 0.1 eV of the edge.", "Real 4f levels, which are left out, can lie within the gap, and then take the place of a band edge.", "Values are capped at 50 mₑ. A heavier mass is only rough, and the interpolation's noise can make it far too light.", "Coordinates of k are in the reciprocal axes of the conventional cell.", "The remaining notes are on the crystal's structure and ground state.", "Tm is calculated as trivalent, with its 4f electrons held in the core, so their moment and levels are left out. Its PAW file is pslibrary's, regenerated with an added f projector that was set by agreement with VASP.", "Tm's empty 4f level may really lie below the conduction band, and narrow the gap.", "The gap in r²SCAN is usually too narrow, unless a real 4f level lies inside it."], "structure": {"cell": {"a": 4.334, "c": 22.315}, "sites": [["Ba", "2a", 0, 0, 0], ["Ba", "4e", 0, 0, 0.1763], ["Tm", "4e", 0, 0, 0.4055], ["O", "2b", 0, 0, 0.5], ["O", "8g", 0, 0.5, 0.106], ["F", "4e", 0, 0, 0.2968]], "relaxed_in": "r²SCAN", "starting_structure": "a calculated one from the Alexandria database"}, "values": {"electron_mass_mₑ": 0.56, "electron_masses_by_direction_mₑ": {"in the ab plane": 0.53, "along c": 0.64}, "electron_density_of_states_mass_mₑ": 0.54, "effective_density_of_conduction_states_at_300_K_per_cm3": 1e+19, "conduction_bottom_at": "Γ", "distance_to_the_next_conduction_band_eV": 0.12, "hole_mass_mₑ": 1.4, "hole_masses_by_direction_mₑ": {"in the ab plane": 0.91, "along c": "over 50"}, "hole_density_of_states_mass_mₑ": 4.5, "effective_density_of_valence_states_at_300_K_per_cm3": 2.4e+20, "valence_top_at": "zone-boundary point k = (0, 0, 1)", "distance_to_the_next_valence_band_eV": 0.0}, "ground_state": {"method": "r²SCAN", "program": "our DFT code", "energy_above_hull_meV_per_atom": 2, "magnetic_order_without_4f_moments": "none"}, "notes_on_the_results": {"notes": ["The valence band comes within 0.02 eV of its top at Γ too.", "Holes, whose edge lies at the zone-boundary point k = (0, 0, 1): 0.91 mₑ in the ab plane and 190 along c, with a harmonic mean of 1.37. Their band comes within 0.02 eV of that edge at Γ, where the gap counts as direct. Their density-of-states mass, with all bands and valleys, is 4.51 mₑ. Two bands meet at the edge, to within 5 meV."]}, "run_times": {"this_property": ["Our DFT code, r²SCAN single point with band energies, 2 runs (12 atoms, 49 k-points): 9 s (bands at 1 k-point) and 23 s (bands at 35 k-points) on 4 vCPUs (Intel Xeon).", "Our DFT code, r²SCAN single point with band energies, 5 runs (12 atoms, 49 k-points): from 13 s (bands at 115 k-points) to 16 s (bands at 168 k-points) on 16 vCPUs (Intel Xeon), summing to 71 s.", "BoltzTraP2, band interpolation and Boltzmann transport (12 atoms, 7 bands, 429 irreducible k-points): 13 s on 4 vCPUs (Intel Xeon).", "Together these used 22 vCPU-minutes."]}}